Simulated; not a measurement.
{"formula": "Mg2TeSe", "space_group": "Cm", "property": "infrared spectrum", "method": {"name": "r²SCAN+rVV10, from the harmonic vibrations at Γ and the Born charges, with the response to a field in r²SCAN", "program": "dft", "known_error": "In our tests of r²SCAN on 200 measured infrared and Raman lines of 41 crystals, half of the frequencies were within 1.6% and nine in ten within 7%, soft ones worst, but no intensity was compared with a measurement."}, "notes": ["By symmetry, the optical modes are 14A′ + 7A″, seen in both Raman and infrared spectra.", "Only a few kinds of bond are examined in naming a mode's motion, so it may also stretch others.", "The lines are at their harmonic, transverse frequencies. Stability away from Γ wasn't calculated. Intensities are areas, averaged over directions and for a mole of the formula as it's written. A relative one has the largest as 100. Brackets give the direction of the field that is absorbed. Only the main shares of the kinetic energy are given.", "The values leave out spin–orbit coupling.", "The remaining notes are on the crystal's structure and ground state.", "The gap in r²SCAN+rVV10 is typically 20 to 30% too narrow, by our tests.", "With spin–orbit coupling a gap in r²SCAN+rVV10 is usually too narrow, so it needn't be nearer the real one than the gap without."], "structure": {"cell": {"a": 14.476, "b": 4.377, "c": 7.567, "beta": 100.3}, "sites": [["Mg", "2a", 0, 0, 0], ["Mg", "2a", 0.2345, 0, 0.7426], ["Mg", "2a", 0.4795, 0, 0.4596], ["Mg", "2a", 0.7451, 0, 0.2121], ["Te", "2a", 0.4294, 0, 0.7971], ["Te", "2a", 0.6741, 0, 0.5307], ["Se", "2a", 0.1814, 0, 0.0488], ["Se", "2a", 0.9257, 0, 0.2862]], "relaxed_in": "r²SCAN+rVV10", "starting_structure": "a calculated one from the Alexandria database"}, "values": {"infrared_active_lines": 21, "strongest_line_cm-1": 260, "its_intensity_km_per_mol": 296, "total_intensity_km_per_mol": 1104, "highest_polar_longitudinal_frequency_cm-1": 322, "lines": [{"frequency_cm-1": 44, "symmetry": "A″ (∥ b)", "relative_intensity": 0, "raman_active": true, "kinetic_energy": "Te 75%, Mg 16%"}, {"frequency_cm-1": 46, "symmetry": "A′ (⊥ b)", "relative_intensity": 0, "raman_active": true, "kinetic_energy": "Te 55%, Se 26%, Mg 18%"}, {"frequency_cm-1": 63, "symmetry": "A″ (∥ b)", "relative_intensity": 0, "raman_active": true, "kinetic_energy": "Se 44%, Te 35%, Mg 21%"}, {"frequency_cm-1": 68, "symmetry": "A″ (∥ b)", "relative_intensity": 0, "raman_active": true, "kinetic_energy": "Se 67%, Mg 23%"}, {"frequency_cm-1": 81, "symmetry": "A′ (⊥ b)", "relative_intensity": 0, "raman_active": true, "kinetic_energy": "Te 64%, Se 20%, Mg 17%"}, {"frequency_cm-1": 86, "symmetry": "A′ (⊥ b)", "relative_intensity": 0, "raman_active": true, "kinetic_energy": "Se 47%, Te 34%, Mg 19%"}, {"frequency_cm-1": 131, "symmetry": "A′ (⊥ b)", "relative_intensity": 0, "raman_active": true, "kinetic_energy": "Te 50%, Se 45%"}, {"frequency_cm-1": 136, "symmetry": "A′ (⊥ b)", "relative_intensity": 0, "raman_active": true, "kinetic_energy": "Se 58%, Te 37%"}, {"frequency_cm-1": 151, "symmetry": "A′ (⊥ b)", "relative_intensity": 0, "raman_active": true, "kinetic_energy": "Se 76%, Te 20%"}, {"frequency_cm-1": 241, "symmetry": "A′ (⊥ b)", "relative_intensity": 23, "raman_active": true, "kinetic_energy": "Mg 84%"}, {"frequency_cm-1": 245, "symmetry": "A′ (⊥ b)", "relative_intensity": 47, "raman_active": true, "kinetic_energy": "Mg 84%"}, {"frequency_cm-1": 246, "symmetry": "A″ (∥ b)", "relative_intensity": 10, "raman_active": true, "kinetic_energy": "Mg 84%"}, {"frequency_cm-1": 247, "symmetry": "A″ (∥ b)", "relative_intensity": 13, "raman_active": true, "kinetic_energy": "Mg 85%"}, {"frequency_cm-1": 253, "symmetry": "A′ (⊥ b)", "relative_intensity": 44, "raman_active": true, "kinetic_energy": "Mg 81%"}, {"frequency_cm-1": 257, "symmetry": "A″ (∥ b)", "relative_intensity": 0, "raman_active": true, "kinetic_energy": "Mg 76%, Se 24%", "motion": "stretches Mg–Se"}, {"frequency_cm-1": 260, "symmetry": "A″ (∥ b)", "relative_intensity": 100, "raman_active": true, "kinetic_energy": "Mg 76%, Se 23%", "motion": "stretches Mg–Se"}, {"frequency_cm-1": 262, "symmetry": "A′ (⊥ b)", "relative_intensity": 57, "raman_active": true, "kinetic_energy": "Mg 81%, Se 16%", "motion": "stretches Mg–Se"}, {"frequency_cm-1": 270, "symmetry": "A′ (⊥ b)", "relative_intensity": 63, "raman_active": true, "kinetic_energy": "Mg 77%, Se 22%", "motion": "stretches Mg–Se"}, {"frequency_cm-1": 283, "symmetry": "A′ (⊥ b)", "relative_intensity": 4, "raman_active": true, "kinetic_energy": "Mg 94%"}, {"frequency_cm-1": 289, "symmetry": "A′ (⊥ b)", "relative_intensity": 9, "raman_active": true, "kinetic_energy": "Mg 94%", "motion": "stretches Mg–Se"}, {"frequency_cm-1": 302, "symmetry": "A′ (⊥ b)", "relative_intensity": 1, "raman_active": true, "kinetic_energy": "Mg 96%", "motion": "stretches Mg–Se"}]}, "ground_state": {"method": "r²SCAN+rVV10", "program": "dft", "energy_above_hull_meV_per_atom": 26, "magnetic_order": "none"}, "notes_on_the_results": {"notes": ["The Born charges, as means over directions and each element's atoms, are 1.91 for Mg, −1.80 for Te and −2.02 for Se."]}, "run_times": {"this_property": ["r²SCAN+rVV10 finite-difference Γ-point phonons with their ground state (8 atoms, 72 k-points): 94 s on 16 vCPUs (AMD EPYC).", "r²SCAN DFPT permittivity and Born charges with their ground state (8 atoms, 72 k-points, further k-points of its own for the field's response): 25 s on 16 vCPUs (AMD EPYC).", "Together these used 32 vCPU-minutes."]}}